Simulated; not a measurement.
{"subject": "Diffusion of one Mo adatom on two layers of pseudomorphic Ir on Ru(0001)", "series": ["Adatoms on two layers of pseudomorphic Ir on Ru(0001), in which the adatom changes", "Mo adatoms on Ru(0001), with a pseudomorphic cap beneath them, in which the cap changes"], "substrate": "The cell has Ir₃₂Ru₄₈ and one adatom, in 10.79 × 10.79 Å at 60°, and is 24.0 Å high. It was cut from the hcp crystal (a = 2.697 Å in r²SCAN+rVV10, and r²SCAN+rVV10's c/a of 1.577), with close-packed rows along x, and its lowest 32 atoms are held. The added element's arrangement is a chosen model, begun on the sites that continue the metal's own stacking, and wasn't compared with others, such as mixed, clustered or misfitted ones. The clean slab was relaxed in each semilocal method, also from one random shake, which found nothing lower by over 0.02 eV. No other reconstruction was tried, whatever the real face does.", "method": {"r²SCAN+rVV10": "Plane-wave PAW in the DFT code, with a cutoff of 570 eV (the middle of a smooth one), 3 × 3 k-points centred on Γ, Gaussian smearing of 0.15 eV extrapolated to zero, and a dipole correction. Sites and saddles were run without spin, unless a test of each found a lower magnetic state. Each site and saddle is converged to 0.03 eV/Å on DFT's own forces, and each saddle's DFT curvature along its path is negative or nearly zero, unless a doubt says otherwise. Forces had an SCF tolerance of 1e-6 eV an atom, which is looser than the default. Each energy had the default, and the program's search for lower electronic states.", "PBEsol": "Converged in the same way at its own lattice constant (-0.2%), with a cutoff of 420 eV. Its points began at r²SCAN+rVV10's, and it had no search of its own for other sites or paths.", "RPBE": "Converged in the same way at its own lattice constant (+1.4%), with a cutoff of 420 eV. Its points began at r²SCAN+rVV10's, and it had no search of its own for other sites or paths.", "search": "The learned potential PET-MAD-S v1.6.0 and then PET-OMAD-S v1.0.0, corrected to this case's 13 r²SCAN+rVV10 points, proposed the structures. From 6 unlike places it found 2 sites and traced 2 paths between sites, and 4 exchanges with one surface atom, of which DFT followed the lowest if it came within about 0.6 eV of the hops. Every energy here is DFT's, but which sites a saddle joins, and the stability of each point in other directions, rest on that corrected potential. An exchange that DFT didn't follow can still end far below the adatom's lowest site.", "left_out": "The energies have no zero-point or thermal part, and no spin–orbit coupling. The cell is neutral, and the surface has no defects but those named."}, "known_errors": ["No measurement on a strained, capped, alloyed or partly covered metal was compared. Against 87 measured barriers on flat faces, mostly of metals, r²SCAN+rVV10's median error is 26% (0.08 eV), more often too high than too low, which misses our mark of 20%. Between cases that share an adatom or a substrate and differ by over 0.1 eV, it has the right order in 169 of 186 pairs, with a mean error of 47% of the mean difference. The measurements have errors too, and those of different laboratories sometimes differ severalfold. On the 67 that all three have, the median errors are 25% in r²SCAN+rVV10, 26% in PBEsol and 19% in RPBE.", "Against 26 measured adsorption energies of metal atoms, nearly all on metals, r²SCAN+rVV10's median error is 26% (0.53 eV; always guessing the measured median gives 15%), and it binds too strongly in 21. That misses our mark of 10%.", "A harder search from other starts, begun on another potential, was made for 24 random cases of this sort. It changed none of 31 barriers by over 0.03 eV, and 2 more had a value in only one of the searches. Rearranged structures are only met by chance, and it met one over 0.1 eV below the usual search's lowest in 1 of those cases. In one its lowest site was 1.6 eV (20%) higher.", "In 15 random cases on flat metals, two more layers with a finer k-mesh and more vacuum changed barriers by a mean of 0.01 eV (2% of their mean size) and at most 0.03 eV, and adsorption energies by a mean of 0.04 eV (1% or less of their mean size) and at most 0.14 eV. In 1 case the larger cell gave no barrier. In one more the two cells' lowest sites were unlike structures, 2.8 eV apart.", "In 11 random cases on flat metals, a wider cell changed barriers by a mean of 0.01 eV (3% of their mean size) and at most 0.07 eV, and adsorption energies by a mean of 0.04 eV (1% of their mean size) and at most 0.11 eV. In one more the two cells' lowest sites were unlike structures, 1.1 eV apart."], "meanings": "An adsorption energy is from the clean slab and the free atom, and is negative where the atom binds. A barrier for hopping is the highest saddle on the lowest route that was found from the adatom's lowest site to a copy of it, less that site's energy. A structure counts as rearranged, and not as a site, if an atom of the slab has left its place, or if the adatom lies over 2 Å below where it would touch the slab from above (by covalent radii).", "doubts": ["Some of these results are doubtful; see the notes after them."], "energies_eV": {"barrier for hopping, in the easiest direction": {"r²SCAN+rVV10": 0.63, "PBEsol": 0.633, "RPBE": 0.605}, "adsorption energy": {"r²SCAN+rVV10": -5.348, "PBEsol": -6.26, "RPBE": -5.072}}, "agreement_between_methods": ["The barrier for hopping spans 0.028 eV among these 3 methods, or 4% of their mean size.", "The adsorption energy spans 1.188 eV among these 3 methods, or 21% of their mean size.", "They agree on the sign of each energy that more than one of them gives."], "rates_per_second": {"about": "At 25, 100, 250 and 400 °C, for crossing one copy of that saddle from the site that its barrier counts from, by transition-state theory with no tunnelling or recrossing. Every method takes r²SCAN+rVV10's prefactors, which treat the adatom alone, on a held slab, as a quantum harmonic oscillator. The prefactors haven't been checked against measurements, and an error of 0.1 eV in a barrier changes a rate 49-fold at 25 °C and 5.6-fold at 400 °C.", "hopping, in the easiest direction": {"prefactor": "3.9e12, 3.9e12, 3.9e12, 3.9e12 (from vibrations of 4.4, 4.4 and 8.3 THz at the site, and 5.2 and 8.1 THz across the saddle)", "r²SCAN+rVV10": "8.8e1, 1.2e4, 3.3e6, 7.4e7", "PBEsol": "7.8e1, 1.1e4, 3.1e6, 7.0e7", "RPBE": "2.3e2, 2.6e4, 5.7e6, 1.1e8", "fastest_over_slowest": "3, 2.4, 1.9, 1.6"}}, "routes_in_r²SCAN+rVV10": {"barrier for hopping, in the easiest direction": "Routes of this height span the whole plane. On the corrected potential one of them has 2 moves, of 1.6 and 1.6 Å, and advances by (2.7, 0.0) Å."}, "sites_and_saddles_in_r²SCAN+rVV10": {"lowest site": {"place": "an hcp hollow (above an atom of the second layer)", "nearest_neighbours_A": "3 Ir at 2.34", "height_over_the_clean_slab's_outermost_atom_A": 1.74, "most_displaced_atom_of_the_slab": "Ir, by 0.17 Å", "adatom's_Bader_charge_e": 0.85, "adatom's_Hirshfeld_moment_muB": 0.0, "change_in_the_work_function_eV": -1.11, "atoms_around_the_adatom_A": "Mo 0.00 0.00 0.00; Ir -1.46 0.84 -1.62; Ir 1.46 0.84 -1.62; Ir 0.00 -1.69 -1.62; Ir 2.72 -1.57 -1.74; Ir 0.00 3.14 -1.74; Ir -2.72 -1.57 -1.74; Ir 0.00 0.00 -3.89"}, "saddle of the hop": {"energy_over_the_lowest_site_eV": 0.63, "place": "a bridge", "nearest_neighbours_A": "2 Ir at 2.28", "height_over_the_clean_slab's_outermost_atom_A": 1.76, "most_displaced_atom_of_the_slab": "Ir, by 0.19 Å", "adatom's_Bader_charge_e": 0.83, "adatom's_Hirshfeld_moment_muB": 0.0, "change_in_the_work_function_eV": -1.11, "adatom's_rough_share_of_the_motion_along_the_path": 0.88, "atoms_around_the_adatom_A": "Mo 0.00 0.00 0.00; Ir 0.70 1.36 -1.69; Ir -0.83 -1.28 -1.69; Ir 1.93 -1.11 -1.59; Ir -2.10 1.21 -1.66; Ir 0.59 -3.51 -1.75; Ir 3.34 1.24 -1.75; Ir -0.76 0.44 -3.93; Ir -0.76 3.58 -1.77; Ir -3.48 -1.14 -1.77"}, "other site 1": {"energy_over_the_lowest_site_eV": 0.271, "place": "an fcc hollow (above no atom of the second layer)", "nearest_neighbours_A": "3 Ir at 2.34", "height_over_the_clean_slab's_outermost_atom_A": 1.79, "most_displaced_atom_of_the_slab": "Ir, by 0.21 Å", "adatom's_Bader_charge_e": 0.85, "adatom's_Hirshfeld_moment_muB": 0.0, "change_in_the_work_function_eV": -1.09, "atoms_around_the_adatom_A": "Mo 0.00 0.00 0.00; Ir 0.00 1.68 -1.62; Ir -1.46 -0.84 -1.62; Ir 1.46 -0.84 -1.62; Ir -2.73 1.58 -1.78; Ir 2.73 1.58 -1.78; Ir 0.00 -3.16 -1.78"}}, "clean_surface": {"work_function_eV": {"r²SCAN+rVV10": 5.75, "PBEsol": 5.72, "RPBE": 5.44}, "top_layer's_d_band_centre_from_the_Fermi_level_eV": {"r²SCAN+rVV10": {"Ir": -2.33}}}, "free_atom": {"moment_muB": {"r²SCAN+rVV10": 6.0, "PBEsol": 6.0, "RPBE": 6.0}}, "notes_on_the_results": {"doubts": ["For the lowest site, saddle of the hop, other site 1 and clean slab, the program warned in r²SCAN+rVV10 that it couldn't rule out a lower magnetic state."]}, "run_times": ["r²SCAN+rVV10 relaxation of a bulk metal in the DFT code (2 atoms): 12 s on 8 vCPUs (AMD EPYC).", "r²SCAN+rVV10 relaxation of a clean slab (80 atoms): 1,285 s on 16 vCPUs (AMD EPYC).", "search for sites and paths on the learned potential PET-MAD-S v1.6.0 (81 atoms): 248 s on 8 vCPUs (AMD EPYC).", "r²SCAN+rVV10 single points that steer the search in the DFT code, 3 runs (81 atoms): 124 to 700 s each on 16 vCPUs (AMD EPYC 9755, Intel Xeon 6975P-C).", "search for sites and paths on the learned potential PET-OMAD-S v1.0.0, corrected to the DFT points so far, 2 runs (81 atoms): 127 to 149 s each on 8 vCPUs (AMD EPYC).", "r²SCAN+rVV10 points that settle a minimum, and its search for lower states, in the DFT code, 2 runs (81 atoms): 2,667 to 5,079 s each on 16 vCPUs (AMD EPYC, AMD EPYC 9755).", "r²SCAN+rVV10 points that settle a saddle, and its search for lower states, in the DFT code (81 atoms): 6,063 s on 16 vCPUs (Intel Xeon).", "r²SCAN+rVV10 single point of a clean slab, with the search for lower states, in the DFT code (80 atoms): 1,677 s on 16 vCPUs (AMD EPYC).", "r²SCAN+rVV10 states of a free atom in the DFT code (1 atoms): 34 s on 8 vCPUs (AMD EPYC).", "r²SCAN+rVV10 single points for the adatom's vibrations in the DFT code, 2 runs (81 atoms): 529 to 641 s each on 16 vCPUs (Intel Xeon, Intel Xeon 6975P-C).", "PBEsol relaxation of a bulk metal in the DFT code (2 atoms): 8 s on 8 vCPUs (AMD EPYC).", "PBEsol relaxation of a clean slab, 2 runs (80 atoms): 23 to 272 s each on 16 vCPUs (AMD EPYC).", "PBEsol single point of a clean slab, with the search for lower states, in the DFT code (80 atoms): 392 s on 16 vCPUs (Intel Xeon).", "PBEsol states of a free atom in the DFT code (1 atoms): 10 s on 8 vCPUs (AMD EPYC).", "PBEsol points that settle a minimum, and its search for lower states, in the DFT code, 2 runs (81 atoms): 434 to 450 s each on 16 vCPUs (AMD EPYC, Intel Xeon 6975P-C).", "PBEsol points that settle a saddle, and its search for lower states, in the DFT code (81 atoms): 545 s on 16 vCPUs (AMD EPYC).", "RPBE relaxation of a bulk metal in the DFT code (2 atoms): 8 s on 8 vCPUs (AMD EPYC).", "RPBE relaxation of a clean slab, 2 runs (80 atoms): 25 to 384 s each on 16 vCPUs (AMD EPYC).", "RPBE single point of a clean slab, with the search for lower states, in the DFT code (80 atoms): 441 s on 16 vCPUs (AMD EPYC).", "RPBE states of a free atom in the DFT code (1 atoms): 9 s on 8 vCPUs (AMD EPYC).", "RPBE points that settle a minimum, and its search for lower states, in the DFT code, 2 runs (81 atoms): 441 to 1,152 s each on 16 vCPUs (AMD EPYC, Intel Xeon).", "RPBE points that settle a saddle, and its search for lower states, in the DFT code (81 atoms): 1,070 s on 16 vCPUs (Intel Xeon)."]}